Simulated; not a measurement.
{"formula": "HfN", "space_group": "Fm-3m", "property": "sound speeds, the Debye temperature, and rough estimates of the thermal conductivity", "method": {"name": "Christoffel's equation for sound, starting from the crystal as relaxed in vdW-DF3-opt2", "program": "VASP 6.6.1", "run_in": "vdW-DF3-opt2", "by_quantity": ["Debye temperature, longitudinal speed of sound, transverse speed of sound: vdW-DF3-opt2, from the elastic constants"], "in_general": "The elastic constants, from strained cells in the ground state's own method, give the speeds and the Debye temperature. Cahill's model gives the conductivity of a glass, and Slack's formula a rough one for the crystal, with no scattering calculated and the anharmonicity guessed from Poisson's ratio. In our test on 51 measured crystals, with r²SCAN's elastic constants, Slack's was typically off by a factor of 2.6, either way. The ground state's own program gives the stresses. Our own scripts fit the elastic constants to them, and apply the published formulas."}, "values": {"longitudinal_sound_speed_of_a_polycrystal_in_km/s": 6.01, "shear_sound_speed_of_a_polycrystal_in_km/s": 3.41, "Debye_mean_of_the_sound_speeds_in_km/s": 3.73, "highest_sound_speed_in_any_direction_in_km/s": 6.74, "lowest_sound_speed_in_any_direction_in_km/s": 2.9, "acoustic_impedance_of_a_polycrystal_in_MRayl": 83.1, "Debye_temperature_from_the_elastic_constants_in_K": 491, "least_lattice_thermal_conductivity_at_300_K_by_Cahill's_model_in_W/(m_K)": 1.18, "lattice_thermal_conductivity_at_300_K_by_Slack's_formula_in_W/(m_K)": null}, "structure": {"cell": {"a": 4.522}, "sites": [["Hf", "4a", 0, 0, 0], ["N", "4b", 0.5, 0.5, 0.5]], "relaxed_in": "vdW-DF3-opt2", "starting_structure": "a measured one from the Crystallography Open Database"}, "notes_on_the_results": {"notes": ["Sound, from the elastic constants by VASP's vdW-DF3-opt2: in a polycrystal 6.01 km/s lengthwise and 3.41 in shear, from a bulk modulus of 285 GPa, a shear modulus of 160 GPa and a density of 13.83 g/cm³. Its acoustic impedance is 83.1 MRayl.", "The three waves' speeds in km/s are 6.74, 2.90 and 2.90 along a. Over all directions they range from 2.90 to 6.74.", "Debye temperature: 491 K, from a mean speed of 3.73 km/s, which is over the single crystal's directions and weights the slowest waves most.", "Cahill's model gives 1.18 W/(m K) at 300 K for the conductivity that its lattice would have as a glass, which is roughly the least that it could have.", "In vdW-DF3-opt2 it is a metal, whose electrons carry and scatter heat, so Slack's estimate is left out."]}, "run_times": {"this_calculation": ["The learned potential PET-OMat, finite-difference Hessian to precondition DFT's relaxation, 2 runs (2 atoms): 1 s each on 4 vCPUs (AMD EPYC).", "VASP, vdW-DF3-opt2 relaxation in a fixed cell for the elastic constants, 2 runs (2 atoms, 26×26×26 k-mesh, 1 step): 64 to 90 s each on 16 vCPUs (AMD EPYC).", "Together these used 41 vCPU-minutes."]}}